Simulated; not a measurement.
{"material": "K on ZnSe(110)", "family": "semiconductors under one contact", "design": {"semiconductor": "ZnSe", "face": "(110)", "contact": "K"}, "name": "K on ZnSe(110)", "semiconductor": "ZnSe", "semiconductor_face": "(110)", "contact": "K", "contact_structure": "bcc", "contact_space_group": "Im-3m", "spin": "none, so any magnetic order is left out", "terminating_element": null, "segregated_element": null, "method": "Periodic cells of alternating semiconductor and contact, each with two interfaces and its own orientation of the contact, which takes the strain. The learned potential PET-MAD chose each cell's endings and arrangement. Our DFT code then relaxed all but the semiconductor's middle in r²SCAN (PAW, 480 eV). A barrier joins r²SCAN's Fermi level to the bulk's HSE06 band edges through the electrostatic potential in that middle, with spin–orbit coupling in the valence edge. It and the interface energy are means of the cell's two interfaces. The interface energy is against the bulk semiconductor and the strained contact, whose strain energy is the learned potential's, at the chemical potentials given, which are in the middle of any range that is left free, and against the pure element for any added atoms. That with no reservoir has each cell at the potentials that favour it least, of those that the two crystals allow. A relaxation has settled once its forces are under 0.12 eV/Å and the next step promises under 0.03 eV, or once they are under 0.35 eV/Å and two steps have gained under 0.03 eV.", "check_against_measurements": {"summary": "The calculated electron barriers were compared with 84 published values, for cleanly laid metals and a few silicides on 16 semiconductors, and their difference between two semiconductors under one contact was 0.42 eV off (root mean square), or 0.38 eV without two partly finished cases. Diamond, SiC, GaN and ZnO were then set aside, as their barriers had been 0.6 to 1.2 eV off in separate checks of changing the contact, and on the other eleven it was 0.30 eV off, against 0.58 eV for predicting none, with barriers that were 0.16 eV too low on average, and nearly 0.4 eV on ZnS, ZnTe and CdTe. The difference between two contacts on one III–V crystal was worse than predicting none, and so was that between two nitrides or other such compounds on Si or Ge. On Ge, counting a later comparison, six of the seven contacts that were calculated under 0.35 eV measure 0.49 to 0.60. The ordered alloys, InAs, GaSb, AlSb, AlP, BP, BAs, BeTe, CdSe, the polar faces of CdS, compound contacts on any of these but Si and Ge, hole barriers, interface energies and the effect of changing the face are unchecked.", "properties": {"electron barrier": {"bar": "missed, with an error in a change of 0.42 eV, against a bar of 0.40 and 1.50 for predicting no change, once two partly finished cases are counted", "least_change_taken_as_resolved": "0.45 eV"}}, "failed": {"a barrier's change between two contacts on one III–V crystal": "an error in a change of 0.22 eV, against a bar of 0.40 and 0.17 for predicting no change", "a barrier's change between two nitrides or other such compounds on Si or Ge": "an error in a change of 0.36 eV, against a bar of 0.40 and 0.26 for predicting no change"}}, "notes": ["every interface is clean and at 0 K; the search lets the outer 3 to 4 Å of each crystal mix, which for a reactive metal can take up most or all of the contact, as that may be only 11 Å thick", "the search is short and can miss the lowest arrangement, and the barriers have no image lowering or band bending", "the k-mesh is shifted to leave out the zone's centre, so states at a band's very edge aren't sampled; a negative barrier means that the Fermi level lies in the band, and its size is rough", "VASP supplied the band edges' small steps from the k-mesh to the true extrema, and the spin–orbit shift"], "caution": "Some of these results are doubtful; see the notes after them.", "electron_barrier_eV": -0.17, "hole_barrier_eV": 2.46, "hse06_band_gap_eV": 2.29, "interface_energy_J_per_m2": -1.83, "interface_energy_with_no_reservoir_J_per_m2": -1.28, "values_are": "means over the cells", "cells_without_a_result": 0, "barrier_standard_error_eV": 0.11, "barrier_standard_error_is": "from these cells' scatter", "chemical_potentials_against_the_elements_eV": {"Zn": -0.85, "Se": -0.85, "K": 0.0}, "cells": [{"contact_face": "(110)", "contact_strains_percent": [6.1, 6.1], "area_angstrom2": 45.4, "formula": "K12Se30Zn26", "electron_barrier_eV": -0.38, "hole_barrier_eV": 2.67, "interface_energy_J_per_m2": -1.95, "rough_electron_barriers_at_the_semiconductors_upper_and_lower_faces_from_the_field_in_its_middle_eV": [-0.43, -0.32], "k_mesh": [6, 4, 1], "largest_force_eV_per_angstrom": 0.117, "relaxation_settled": true, "thickest_mixed_layer_angstrom": 4.6, "contact_atoms": 12, "contact_atoms_over_3.6_angstrom_from_the_semiconductors": 0, "structure_from_the_learned_potential": {"lattice_angstrom": [[0.0, 5.667, 0.0], [-8.015, 0.0, 0.0], [1.997, 0.956, 41.747]], "species": ["Se", "Se", "Zn", "K", "K", "Se", "K", "Zn", "Se", "Se", "Zn", "Se", "Se", "Zn", "Zn", "Zn", "Zn", "Se", "Se", "Se", "Se", "Zn", "Zn", "Se", "Se", "Zn", "Zn", "Se", "Se", "Zn", "Zn", "Se", "Se", "Zn", "Zn", "Se", "Se", "Zn", "Zn", "Se", "Se", "Zn", "Zn", "Se", "Se", "Zn", "Zn", "Se", "Se", "Zn", "Zn", "Zn", "Se", "Zn", "Se", "K", "Se", "K", "K", "Zn", "Se", "Se", "K", "K", "K", "K", "K", "K"], "cartesian_positions_angstrom": [[-2.068, 3.948, -17.877], [-6.659, 1.831, -16.525], [-0.987, 2.338, -16.428], [-4.153, 4.204, -15.395], [-0.378, 5.011, -15.079], [-2.356, 1.722, -14.506], [-5.642, 1.198, -13.326], [-1.995, 2.823, -12.215], [-4.035, 4.3, -12.114], [-7.989, 4.305, -12.104], [-6.02, 3.372, -11.177], [-2.006, 1.48, -10.142], [-6.016, 1.349, -9.955], [-3.916, 5.658, -10.021], [-0.096, 5.66, -10.021], [-2.002, 2.808, -8.014], [-6.01, 2.855, -7.937], [-3.991, 4.249, -8.044], [-0.016, 4.25, -8.045], [-6.011, 1.417, -6.011], [-2.004, 1.417, -6.011], [-4.007, 0.0, -6.011], [0.0, 0.0, -6.011], [-4.007, 4.25, -4.007], [0.0, 4.25, -4.007], [-2.004, 2.834, -4.007], [-6.011, 2.834, -4.007], [-2.004, 1.417, -2.004], [-6.011, 1.417, -2.004], [0.0, 0.0, -2.004], [-4.007, 0.0, -2.004], [0.0, 4.25, 0.0], [-4.007, 4.25, 0.0], [-6.011, 2.834, 0.0], [-2.004, 2.834, 0.0], [-6.011, 1.417, 2.004], [-2.004, 1.417, 2.004], [-4.007, 0.0, 2.004], [0.0, 0.0, 2.004], [-4.007, 4.25, 4.007], [0.0, 4.25, 4.007], [-2.004, 2.834, 4.007], [-6.011, 2.834, 4.007], [-2.004, 1.417, 6.011], [-6.011, 1.417, 6.011], [0.0, 0.0, 6.011], [-4.007, 0.0, 6.011], [-8.019, 4.162, 7.981], [-4.007, 4.31, 8.126], [-2.109, 2.814, 7.993], [-5.903, 2.796, 8.009], [-8.046, 0.528, 9.206], [-1.998, 1.5, 10.11], [-3.969, 5.609, 10.23], [-6.022, 1.42, 10.088], [-7.753, 3.898, 11.264], [-4.307, 4.611, 12.558], [-1.92, 1.06, 13.229], [-5.806, 1.824, 13.292], [-2.87, 3.807, 14.356], [-0.485, 4.037, 14.426], [-3.952, 2.277, 15.871], [-0.953, 1.996, 16.94], [-5.706, 4.995, 15.995], [-0.433, 4.902, 20.547], [-4.458, 2.274, 19.202], [-1.778, 2.173, 23.589], [-5.04, 5.418, 23.073]]}, "structure_relaxed_in_r2scan": {"lattice_angstrom": [[0.0, 5.667, 0.0], [-8.015, 0.0, 0.0], [2.023, 1.01, 41.893]], "species": ["Se", "Se", "Zn", "K", "K", "Se", "K", "Zn", "Se", "Se", "Zn", "Se", "Se", "Zn", "Zn", "Zn", "Zn", "Se", "Se", "Se", "Se", "Zn", "Zn", "Se", "Se", "Zn", "Zn", "Se", "Se", "Zn", "Zn", "Se", "Se", "Zn", "Zn", "Se", "Se", "Zn", "Zn", "Se", "Se", "Zn", "Zn", "Se", "Se", "Zn", "Zn", "Se", "Se", "Zn", "Zn", "Zn", "Se", "Zn", "Se", "K", "Se", "K", "K", "Zn", "Se", "Se", "K", "K", "K", "K", "K", "K"], "cartesian_positions_angstrom": [[-2.054, 3.929, -17.883], [-6.647, 1.859, -16.428], [-0.988, 2.328, -16.452], [-4.158, 4.206, -15.465], [-0.35, 5.01, -15.134], [-2.362, 1.702, -14.489], [-5.598, 1.274, -13.323], [-1.986, 2.791, -12.284], [-4.019, 4.296, -12.106], [-8.003, 4.303, -12.097], [-6.017, 3.478, -11.078], [-2.011, 1.473, -10.124], [-6.02, 1.359, -9.942], [-3.927, 5.648, -10.054], [-0.097, 5.653, -10.054], [-2.005, 2.806, -8.045], [-6.013, 2.862, -7.973], [-3.992, 4.253, -8.018], [-0.019, 4.254, -8.018], [-6.011, 1.417, -6.011], [-2.004, 1.417, -6.011], [-4.007, 0.0, -6.011], [0.0, 0.0, -6.011], [-4.007, 4.25, -4.007], [0.0, 4.25, -4.007], [-2.004, 2.834, -4.007], [-6.011, 2.834, -4.007], [-2.004, 1.417, -2.004], [-6.011, 1.417, -2.004], [0.0, 0.0, -2.004], [-4.007, 0.0, -2.004], [0.0, 4.25, 0.0], [-4.007, 4.25, 0.0], [-6.011, 2.834, 0.0], [-2.004, 2.834, 0.0], [-6.011, 1.417, 2.004], [-2.004, 1.417, 2.004], [-4.007, 0.0, 2.004], [0.0, 0.0, 2.004], [-4.007, 4.25, 4.007], [0.0, 4.25, 4.007], [-2.004, 2.834, 4.007], [-6.011, 2.834, 4.007], [-2.004, 1.417, 6.011], [-6.011, 1.417, 6.011], [0.0, 0.0, 6.011], [-4.007, 0.0, 6.011], [-8.024, 4.166, 7.951], [-4.015, 4.307, 8.104], [-2.11, 2.809, 8.044], [-5.917, 2.79, 8.055], [-8.058, 0.632, 9.079], [-2.013, 1.49, 10.119], [-3.971, 5.592, 10.278], [-6.024, 1.402, 10.082], [-7.696, 3.977, 11.231], [-4.313, 4.618, 12.553], [-1.905, 1.028, 13.278], [-5.82, 1.828, 13.335], [-2.862, 3.762, 14.352], [-0.475, 3.988, 14.328], [-3.925, 2.245, 15.857], [-0.914, 2.127, 17.047], [-5.717, 4.96, 16.088], [-0.451, 4.935, 20.616], [-4.503, 2.277, 19.209], [-1.796, 2.228, 23.562], [-5.009, 5.29, 23.016]]}}, {"contact_face": "(100)", "contact_strains_percent": [6.1, 0.0], "area_angstrom2": 90.8, "formula": "K19Se57Zn50", "electron_barrier_eV": -0.15, "hole_barrier_eV": 2.44, "interface_energy_J_per_m2": -1.84, "rough_electron_barriers_at_the_semiconductors_upper_and_lower_faces_from_the_field_in_its_middle_eV": [-0.34, 0.03], "k_mesh": [6, 2, 1], "largest_force_eV_per_angstrom": 0.099, "relaxation_settled": true, "thickest_mixed_layer_angstrom": 6.7, "contact_atoms": 19, "contact_atoms_over_3.6_angstrom_from_the_semiconductors": 0, "structure_from_the_learned_potential": {"lattice_angstrom": [[0.0, 5.667, 0.0], [-16.029, 0.0, 0.0], [-3.12, -2.618, 36.005]], "species": ["Se", "Se", "Se", "Zn", "K", "K", "Se", "Se", "K", "K", "K", "K", "Se", "Se", "Zn", "Zn", "K", "Zn", "Se", "Se", "Se", "Zn", "Se", "Zn", "Zn", "Zn", "Zn", "Zn", "Zn", "Zn", "Se", "Se", "Se", "Se", "Se", "Se", "Se", "Se", "Zn", "Zn", "Zn", "Zn", "Se", "Se", "Se", "Se", "Zn", "Zn", "Zn", "Zn", "Se", "Se", "Se", "Se", "Zn", "Zn", "Zn", "Zn", "Se", "Se", "Se", "Se", "Zn", "Zn", "Zn", "Zn", "Se", "Se", "Se", "Se", "Zn", "Zn", "Zn", "Zn", "Se", "Se", "Se", "Se", "Zn", "Zn", "Zn", "Zn", "Se", "Se", "Se", "Se", "Zn", "Zn", "Zn", "Zn", "Se", "Se", "Se", "Se", "Zn", "Zn", "Zn", "Zn", "Zn", "Zn", "Zn", "Zn", "Se", "Se", "Se", "Se", "Zn", "Zn", "K", "Se", "Se", "Se", "K", "K", "K", "K", "K", "Se", "Se", "Se", "K", "K", "K", "K", "K", "K"], "cartesian_positions_angstrom": [[-9.552, 2.075, -17.677], [-3.513, 1.588, -16.386], [-14.923, 0.712, -16.375], [-9.356, 3.269, -15.708], [-4.737, 4.433, -15.663], [-14.861, 3.538, -15.07], [-7.515, 3.824, -14.374], [-11.466, 3.52, -14.378], [-1.449, 0.728, -14.188], [-9.313, 0.807, -13.649], [-5.225, 1.607, -13.437], [-13.314, 0.714, -13.365], [-3.881, 4.454, -12.306], [-15.86, 4.337, -12.111], [-11.419, 3.784, -12.011], [-1.958, 3.365, -11.5], [-7.193, 3.979, -11.288], [-13.714, 3.548, -11.126], [-10.138, 1.53, -10.28], [-6.054, 1.372, -10.106], [-2.019, 1.458, -10.064], [-4.025, 5.62, -10.11], [-13.947, 1.379, -10.018], [-11.979, 5.404, -10.161], [-16.017, 5.75, -9.992], [-8.173, 0.549, -9.321], [-10.108, 2.774, -8.042], [-5.929, 2.792, -8.019], [-1.987, 2.832, -7.968], [-14.015, 2.83, -7.956], [-3.985, 4.263, -8.076], [0.003, 4.261, -8.058], [-8.05, 4.199, -8.042], [-12.019, 4.259, -8.001], [-14.025, 1.417, -6.011], [-10.018, 1.417, -6.011], [-6.011, 1.417, -6.011], [-2.004, 1.417, -6.011], [-12.022, 0.0, -6.011], [-8.014, 0.0, -6.011], [-4.007, 0.0, -6.011], [0.0, 0.0, -6.011], [-12.022, 4.25, -4.007], [-8.014, 4.25, -4.007], [-4.007, 4.25, -4.007], [0.0, 4.25, -4.007], [-10.018, 2.834, -4.007], [-6.011, 2.834, -4.007], [-2.004, 2.834, -4.007], [-14.025, 2.834, -4.007], [-10.018, 1.417, -2.004], [-6.011, 1.417, -2.004], [-2.004, 1.417, -2.004], [-14.025, 1.417, -2.004], [-8.014, 0.0, -2.004], [-4.007, 0.0, -2.004], [0.0, 0.0, -2.004], [-12.022, 0.0, -2.004], [-8.014, 4.25, 0.0], [-4.007, 4.25, 0.0], [0.0, 4.25, 0.0], [-12.022, 4.25, 0.0], [-6.011, 2.834, 0.0], [-2.004, 2.834, 0.0], [-14.025, 2.834, 0.0], [-10.018, 2.834, 0.0], [-6.011, 1.417, 2.004], [-2.004, 1.417, 2.004], [-14.025, 1.417, 2.004], [-10.018, 1.417, 2.004], [-4.007, 0.0, 2.004], [0.0, 0.0, 2.004], [-12.022, 0.0, 2.004], [-8.014, 0.0, 2.004], [-4.007, 4.25, 4.007], [0.0, 4.25, 4.007], [-12.022, 4.25, 4.007], [-8.014, 4.25, 4.007], [-2.004, 2.834, 4.007], [-14.025, 2.834, 4.007], [-10.018, 2.834, 4.007], [-6.011, 2.834, 4.007], [-2.004, 1.417, 6.011], [-14.025, 1.417, 6.011], [-10.018, 1.417, 6.011], [-6.011, 1.417, 6.011], [0.0, 0.0, 6.011], [-12.022, 0.0, 6.011], [-8.014, 0.0, 6.011], [-4.007, 0.0, 6.011], [-4.011, 4.154, 7.984], [-8.04, 4.26, 8.039], [-15.999, 4.278, 8.044], [-12.019, 4.28, 8.076], [-10.037, 2.828, 7.986], [-14.002, 2.831, 7.992], [-1.902, 2.817, 8.006], [-6.114, 2.784, 8.03], [-3.99, 0.461, 9.275], [-12.021, 5.722, 10.078], [-0.106, 5.651, 10.064], [-7.929, 5.616, 10.07], [-9.968, 1.406, 10.027], [-14.063, 1.43, 10.05], [-5.977, 1.435, 10.118], [-2.055, 1.519, 10.104], [-9.906, 3.27, 11.51], [-14.033, 3.28, 11.565], [-4.357, 3.795, 11.527], [-7.876, 4.323, 12.149], [-11.967, 4.349, 12.188], [-0.013, 4.386, 12.159], [-1.018, 1.51, 13.165], [-6.868, 1.527, 13.641], [-14.054, 5.136, 14.84], [-9.764, 4.849, 14.672], [-1.843, 4.07, 15.041], [-3.796, 1.303, 15.312], [-15.26, 2.313, 15.73], [-9.08, 1.989, 16.162], [-1.46, 1.077, 17.55], [-12.164, 2.221, 16.826], [-6.309, 1.531, 17.437], [-4.329, 4.233, 17.425], [-15.002, 3.155, 18.863], [-9.47, 4.806, 18.155]]}, "structure_relaxed_in_r2scan": {"lattice_angstrom": [[0.0, 5.667, 0.0], [-16.029, 0.0, 0.0], [-2.986, -2.578, 35.775]], "species": ["Se", "Se", "Se", "Zn", "K", "K", "Se", "Se", "K", "K", "K", "K", "Se", "Se", "Zn", "Zn", "K", "Zn", "Se", "Se", "Se", "Zn", "Se", "Zn", "Zn", "Zn", "Zn", "Zn", "Zn", "Zn", "Se", "Se", "Se", "Se", "Se", "Se", "Se", "Se", "Zn", "Zn", "Zn", "Zn", "Se", "Se", "Se", "Se", "Zn", "Zn", "Zn", "Zn", "Se", "Se", "Se", "Se", "Zn", "Zn", "Zn", "Zn", "Se", "Se", "Se", "Se", "Zn", "Zn", "Zn", "Zn", "Se", "Se", "Se", "Se", "Zn", "Zn", "Zn", "Zn", "Se", "Se", "Se", "Se", "Zn", "Zn", "Zn", "Zn", "Se", "Se", "Se", "Se", "Zn", "Zn", "Zn", "Zn", "Se", "Se", "Se", "Se", "Zn", "Zn", "Zn", "Zn", "Zn", "Zn", "Zn", "Zn", "Se", "Se", "Se", "Se", "Zn", "Zn", "K", "Se", "Se", "Se", "K", "K", "K", "K", "K", "Se", "Se", "Se", "K", "K", "K", "K", "K", "K"], "cartesian_positions_angstrom": [[-9.467, 2.063, -17.953], [-3.531, 1.658, -16.231], [-15.087, 0.763, -16.373], [-9.416, 3.202, -15.899], [-4.735, 4.489, -15.384], [-14.856, 3.551, -14.881], [-7.595, 3.619, -14.476], [-11.541, 3.532, -14.782], [-1.504, 0.801, -13.97], [-9.509, 0.661, -13.681], [-5.311, 1.654, -13.252], [-13.331, 0.63, -13.382], [-4.078, 4.469, -12.178], [-16.088, 4.326, -11.993], [-11.744, 3.801, -12.31], [-2.152, 3.405, -11.359], [-7.668, 3.978, -11.253], [-13.917, 3.121, -11.611], [-10.053, 1.665, -10.302], [-6.082, 1.43, -10.078], [-2.079, 1.435, -9.995], [-4.131, 5.666, -10.023], [-13.949, 1.297, -9.965], [-11.63, 5.375, -10.469], [-16.015, 5.757, -9.939], [-8.206, 0.756, -9.052], [-10.11, 2.792, -8.086], [-5.996, 2.808, -8.038], [-1.993, 2.857, -7.972], [-13.946, 2.823, -8.048], [-4.013, 4.256, -8.021], [0.01, 4.237, -8.0], [-8.041, 4.218, -7.981], [-12.001, 4.321, -8.098], [-14.025, 1.417, -6.011], [-10.018, 1.417, -6.011], [-6.011, 1.417, -6.011], [-2.004, 1.417, -6.011], [-12.022, 0.0, -6.011], [-8.014, 0.0, -6.011], [-4.007, 0.0, -6.011], [0.0, 0.0, -6.011], [-12.022, 4.25, -4.007], [-8.014, 4.25, -4.007], [-4.007, 4.25, -4.007], [0.0, 4.25, -4.007], [-10.018, 2.834, -4.007], [-6.011, 2.834, -4.007], [-2.004, 2.834, -4.007], [-14.025, 2.834, -4.007], [-10.018, 1.417, -2.004], [-6.011, 1.417, -2.004], [-2.004, 1.417, -2.004], [-14.025, 1.417, -2.004], [-8.014, 0.0, -2.004], [-4.007, 0.0, -2.004], [0.0, 0.0, -2.004], [-12.022, 0.0, -2.004], [-8.014, 4.25, 0.0], [-4.007, 4.25, 0.0], [0.0, 4.25, 0.0], [-12.022, 4.25, 0.0], [-6.011, 2.834, 0.0], [-2.004, 2.834, 0.0], [-14.025, 2.834, 0.0], [-10.018, 2.834, 0.0], [-6.011, 1.417, 2.004], [-2.004, 1.417, 2.004], [-14.025, 1.417, 2.004], [-10.018, 1.417, 2.004], [-4.007, 0.0, 2.004], [0.0, 0.0, 2.004], [-12.022, 0.0, 2.004], [-8.014, 0.0, 2.004], [-4.007, 4.25, 4.007], [0.0, 4.25, 4.007], [-12.022, 4.25, 4.007], [-8.014, 4.25, 4.007], [-2.004, 2.834, 4.007], [-14.025, 2.834, 4.007], [-10.018, 2.834, 4.007], [-6.011, 2.834, 4.007], [-2.004, 1.417, 6.011], [-14.025, 1.417, 6.011], [-10.018, 1.417, 6.011], [-6.011, 1.417, 6.011], [0.0, 0.0, 6.011], [-12.022, 0.0, 6.011], [-8.014, 0.0, 6.011], [-4.007, 0.0, 6.011], [-4.017, 4.162, 7.976], [-8.039, 4.265, 8.028], [-15.996, 4.273, 8.02], [-12.02, 4.288, 8.07], [-10.039, 2.832, 8.002], [-13.997, 2.829, 8.012], [-1.915, 2.824, 8.016], [-6.109, 2.787, 8.046], [-4.004, 0.388, 9.4], [-12.026, 5.719, 10.116], [-0.111, 5.637, 10.052], [-7.92, 5.606, 10.09], [-9.97, 1.406, 10.023], [-14.065, 1.43, 10.049], [-5.992, 1.453, 10.109], [-2.042, 1.509, 10.07], [-9.895, 3.264, 11.538], [-14.067, 3.263, 11.622], [-4.288, 3.644, 11.801], [-7.865, 4.323, 12.14], [-11.973, 4.33, 12.179], [-0.06, 4.388, 12.118], [-1.068, 1.535, 13.153], [-6.844, 1.522, 13.64], [-14.019, 5.173, 14.819], [-9.782, 4.936, 14.714], [-1.759, 4.176, 15.109], [-3.784, 1.452, 15.162], [-15.237, 2.325, 15.589], [-8.944, 2.092, 16.04], [-1.418, 1.221, 17.546], [-12.086, 2.297, 16.532], [-6.227, 1.697, 17.447], [-4.336, 4.4, 17.296], [-14.958, 3.506, 18.694], [-9.364, 4.922, 18.206]]}}, {"contact_face": "(100)", "contact_strains_percent": [6.1, 0.0], "area_angstrom2": 90.8, "formula": "K18Se53Zn46", "electron_barrier_eV": 0.02, "hole_barrier_eV": 2.27, "interface_energy_J_per_m2": -1.72, "rough_electron_barriers_at_the_semiconductors_upper_and_lower_faces_from_the_field_in_its_middle_eV": [0.2, -0.16], "depth_of_the_deepest_atom_whose_bonding_differs_from_the_bulks_angstrom": 4.0, "k_mesh": [4, 2, 1], "largest_force_eV_per_angstrom": 0.05, "relaxation_settled": true, "thickest_mixed_layer_angstrom": 5.1, "contact_atoms": 18, "contact_atoms_over_3.6_angstrom_from_the_semiconductors": 0, "structure_from_the_learned_potential": {"lattice_angstrom": [[-8.015, 0.0, 0.0], [-4.007, -11.334, 0.0], [1.228, -2.925, 34.38]], "species": ["Zn", "Se", "Se", "Zn", "Se", "Se", "K", "K", "K", "K", "K", "K", "Se", "Se", "Se", "Se", "Zn", "Zn", "Zn", "Zn", "Zn", "Zn", "Se", "Zn", "Se", "Se", "Se", "Se", "Se", "Se", "Se", "Zn", "Zn", "Zn", "Zn", "Se", "Se", "Se", "Se", "Zn", "Zn", "Zn", "Zn", "Se", "Se", "Se", "Se", "Zn", "Zn", "Zn", "Zn", "Se", "Se", "Se", "Se", "Zn", "Zn", "Zn", "Zn", "Se", "Se", "Se", "Se", "Zn", "Zn", "Zn", "Zn", "Se", "Se", "Se", "Se", "Zn", "Zn", "Zn", "Zn", "Se", "Se", "Se", "Se", "Zn", "Zn", "Zn", "Zn", "Se", "Se", "Zn", "Se", "Se", "Zn", "Zn", "Zn", "Zn", "Zn", "Zn", "Se", "Se", "Se", "Zn", "Se", "K", "Se", "K", "K", "Se", "K", "K", "K", "Se", "Se", "Zn", "Se", "K", "K", "K", "K", "K", "K"], "cartesian_positions_angstrom": [[-5.901, -6.063, -14.074], [-2.212, -0.355, -14.756], [-5.781, 1.298, -16.265], [-4.571, -0.228, -14.845], [-8.367, -6.008, -14.344], [-5.8, -2.129, -14.247], [-2.997, -3.688, -14.807], [-3.546, -10.567, -13.365], [-7.998, -3.351, -12.475], [-7.938, -7.706, -11.639], [-4.081, -1.9, -11.492], [-3.925, -6.538, -11.13], [-2.059, -4.129, -10.189], [-5.98, -4.225, -10.164], [-5.952, -9.803, -10.162], [-10.042, -9.828, -10.19], [-8.048, -5.067, -9.475], [-4.001, -10.967, -9.416], [-7.988, -10.758, -9.329], [-2.035, -2.929, -8.081], [-5.99, -2.968, -8.098], [-10.112, -8.39, -7.9], [-8.023, -7.081, -8.088], [-5.914, -8.405, -7.924], [-4.02, -1.416, -8.037], [-4.01, -6.988, -8.063], [-8.009, -1.485, -7.982], [-10.018, -9.918, -6.011], [-6.011, -9.918, -6.011], [-6.011, -4.25, -6.011], [-2.004, -4.25, -6.011], [-8.014, -5.667, -6.011], [-4.007, -5.667, -6.011], [-4.007, 0.0, -6.011], [0.0, 0.0, -6.011], [-8.014, -7.084, -4.007], [-4.007, -7.084, -4.007], [-4.007, -1.417, -4.007], [-8.014, -1.417, -4.007], [-6.011, -2.834, -4.007], [-2.004, -2.834, -4.007], [-6.011, -8.501, -4.007], [-10.018, -8.501, -4.007], [-6.011, -4.25, -2.004], [-2.004, -4.25, -2.004], [-6.011, -9.918, -2.004], [-10.018, -9.918, -2.004], [-4.007, 0.0, -2.004], [0.0, 0.0, -2.004], [-4.007, -5.667, -2.004], [-8.014, -5.667, -2.004], [-4.007, -1.417, 0.0], [-8.014, -1.417, 0.0], [-4.007, -7.084, 0.0], [-8.014, -7.084, 0.0], [-6.011, -8.501, 0.0], [-10.018, -8.501, 0.0], [-2.004, -2.834, 0.0], [-6.011, -2.834, 0.0], [-6.011, -9.918, 2.004], [-10.018, -9.918, 2.004], [-2.004, -4.25, 2.004], [-6.011, -4.25, 2.004], [-4.007, -5.667, 2.004], [-8.014, -5.667, 2.004], [0.0, 0.0, 2.004], [-4.007, 0.0, 2.004], [-4.007, -7.084, 4.007], [-8.014, -7.084, 4.007], [-8.014, -1.417, 4.007], [-4.007, -1.417, 4.007], [-2.004, -2.834, 4.007], [-6.011, -2.834, 4.007], [-10.018, -8.501, 4.007], [-6.011, -8.501, 4.007], [-2.004, -4.25, 6.011], [-6.011, -4.25, 6.011], [-10.018, -9.918, 6.011], [-6.011, -9.918, 6.011], [0.0, 0.0, 6.011], [-4.007, 0.0, 6.011], [-8.014, -5.667, 6.011], [-4.007, -5.667, 6.011], [-7.916, -1.497, 7.917], [-8.063, -7.055, 8.056], [-2.041, -2.679, 7.851], [-3.961, -7.091, 8.05], [-4.099, -1.391, 8.106], [-6.08, -8.457, 8.017], [-10.003, -8.567, 8.034], [-5.843, -3.121, 8.143], [-4.199, -10.887, 9.24], [-3.262, -5.556, 9.818], [-8.211, -5.57, 10.017], [-1.784, -3.656, 10.003], [-6.187, -9.899, 10.098], [-10.235, -9.926, 10.105], [-4.203, -0.054, 10.211], [-5.837, -4.621, 10.246], [-7.072, -1.914, 11.06], [-9.82, -6.586, 11.686], [-4.824, -7.528, 11.737], [-3.635, -3.95, 12.623], [-4.405, -0.897, 12.55], [-1.582, 0.291, 13.081], [-9.451, -9.276, 13.251], [-7.732, -5.546, 13.696], [-3.887, -9.879, 15.568], [-4.886, -5.844, 14.99], [-3.26, -7.526, 15.55], [-9.078, -6.988, 16.29], [-5.808, -1.09, 15.329], [-6.166, -7.98, 17.096], [-2.714, -4.225, 16.704], [-6.547, -4.373, 17.75], [-1.627, -0.264, 18.356], [-9.695, -9.865, 18.224]]}, "structure_relaxed_in_r2scan": {"lattice_angstrom": [[-8.015, 0.0, 0.0], [-4.007, -11.334, 0.0], [1.184, -2.929, 34.413]], "species": ["Zn", "Se", "Se", "Zn", "Se", "Se", "K", "K", "K", "K", "K", "K", "Se", "Se", "Se", "Se", "Zn", "Zn", "Zn", "Zn", "Zn", "Zn", "Se", "Zn", "Se", "Se", "Se", "Se", "Se", "Se", "Se", "Zn", "Zn", "Zn", "Zn", "Se", "Se", "Se", "Se", "Zn", "Zn", "Zn", "Zn", "Se", "Se", "Se", "Se", "Zn", "Zn", "Zn", "Zn", "Se", "Se", "Se", "Se", "Zn", "Zn", "Zn", "Zn", "Se", "Se", "Se", "Se", "Zn", "Zn", "Zn", "Zn", "Se", "Se", "Se", "Se", "Zn", "Zn", "Zn", "Zn", "Se", "Se", "Se", "Se", "Zn", "Zn", "Zn", "Zn", "Se", "Se", "Zn", "Se", "Se", "Zn", "Zn", "Zn", "Zn", "Zn", "Zn", "Se", "Se", "Se", "Zn", "Se", "K", "Se", "K", "K", "Se", "K", "K", "K", "Se", "Se", "Zn", "Se", "K", "K", "K", "K", "K", "K"], "cartesian_positions_angstrom": [[-5.855, -6.004, -14.136], [-2.213, -0.414, -14.641], [-5.748, 1.302, -16.257], [-4.56, -0.269, -14.908], [-8.319, -5.989, -14.355], [-5.812, -2.14, -14.23], [-3.023, -3.676, -14.891], [-3.522, -10.558, -13.458], [-8.059, -3.279, -12.518], [-7.94, -7.765, -11.758], [-4.047, -1.787, -11.54], [-3.939, -6.538, -11.135], [-2.072, -4.13, -10.18], [-5.979, -4.189, -10.181], [-5.952, -9.79, -10.165], [-10.046, -9.804, -10.2], [-8.04, -5.042, -9.475], [-3.997, -11.018, -9.525], [-7.996, -10.643, -9.183], [-2.042, -2.915, -8.097], [-5.987, -2.955, -8.117], [-10.099, -8.422, -7.967], [-8.021, -7.063, -8.077], [-5.929, -8.43, -7.979], [-4.02, -1.425, -8.023], [-4.007, -7.012, -8.033], [-8.01, -1.467, -7.98], [-10.018, -9.918, -6.011], [-6.011, -9.918, -6.011], [-6.011, -4.25, -6.011], [-2.004, -4.25, -6.011], [-8.014, -5.667, -6.011], [-4.007, -5.667, -6.011], [-4.007, 0.0, -6.011], [0.0, 0.0, -6.011], [-8.014, -7.084, -4.007], [-4.007, -7.084, -4.007], [-4.007, -1.417, -4.007], [-8.014, -1.417, -4.007], [-6.011, -2.834, -4.007], [-2.004, -2.834, -4.007], [-6.011, -8.501, -4.007], [-10.018, -8.501, -4.007], [-6.011, -4.25, -2.004], [-2.004, -4.25, -2.004], [-6.011, -9.918, -2.004], [-10.018, -9.918, -2.004], [-4.007, 0.0, -2.004], [0.0, 0.0, -2.004], [-4.007, -5.667, -2.004], [-8.014, -5.667, -2.004], [-4.007, -1.417, 0.0], [-8.014, -1.417, 0.0], [-4.007, -7.084, 0.0], [-8.014, -7.084, 0.0], [-6.011, -8.501, 0.0], [-10.018, -8.501, 0.0], [-2.004, -2.834, 0.0], [-6.011, -2.834, 0.0], [-6.011, -9.918, 2.004], [-10.018, -9.918, 2.004], [-2.004, -4.25, 2.004], [-6.011, -4.25, 2.004], [-4.007, -5.667, 2.004], [-8.014, -5.667, 2.004], [0.0, 0.0, 2.004], [-4.007, 0.0, 2.004], [-4.007, -7.084, 4.007], [-8.014, -7.084, 4.007], [-8.014, -1.417, 4.007], [-4.007, -1.417, 4.007], [-2.004, -2.834, 4.007], [-6.011, -2.834, 4.007], [-10.018, -8.501, 4.007], [-6.011, -8.501, 4.007], [-2.004, -4.25, 6.011], [-6.011, -4.25, 6.011], [-10.018, -9.918, 6.011], [-6.011, -9.918, 6.011], [0.0, 0.0, 6.011], [-4.007, 0.0, 6.011], [-8.014, -5.667, 6.011], [-4.007, -5.667, 6.011], [-7.912, -1.486, 7.918], [-8.051, -7.064, 8.027], [-2.046, -2.658, 7.869], [-3.968, -7.092, 8.018], [-4.094, -1.374, 8.073], [-6.065, -8.472, 8.075], [-10.0, -8.548, 8.053], [-5.839, -3.114, 8.178], [-4.166, -10.869, 9.271], [-3.342, -5.592, 9.865], [-8.222, -5.577, 10.019], [-1.823, -3.713, 9.963], [-6.154, -9.894, 10.118], [-10.189, -9.896, 10.071], [-4.185, -0.049, 10.216], [-5.843, -4.619, 10.202], [-7.162, -1.967, 11.212], [-9.832, -6.591, 11.669], [-4.828, -7.597, 12.054], [-3.556, -3.883, 12.699], [-4.449, -0.875, 12.477], [-1.598, -0.0, 13.347], [-9.371, -9.257, 13.3], [-7.814, -5.336, 13.803], [-3.867, -9.809, 15.568], [-4.874, -5.813, 15.021], [-3.248, -7.468, 15.59], [-9.072, -6.976, 16.348], [-6.003, -1.277, 15.261], [-6.167, -7.994, 17.067], [-2.582, -4.065, 16.538], [-6.58, -4.343, 17.699], [-1.588, -0.361, 18.294], [-9.653, -9.875, 18.113]]}}], "notes_on_the_results": {"notes": ["in cells 1, 2 and 3 the two interfaces together are rich in the semiconductor's anions, as the search could choose among a face's endings and add atoms; a real contact with fewer to draw on could have another barrier", "in cells 1, 2 and 3 none of the contact's atoms is clear of the semiconductor's, so the Fermi level is the reacted layer's, which needn't be a metal", "at electron barriers under 0.22 eV the Fermi level is inside r²SCAN's own conduction band, whose electrons may hold the barrier up", "in all of its cells the two crystals have mixed, so the interface isn't abrupt: the barrier there is that of the mixed layer found, and not of the contact's own crystal and face, and the interface energy includes the heat of that reaction, as far as this thin cell and short search let it go", "the search could add or remove atoms at the chemical potentials given, as if from a reservoir, and the interface energy includes what that gained; had the two crystals been their only source, with pure elements left over, the same cells would give −1.28 J/m², or less if those elements reacted in turn", "in cells 2 and 3 the thin contact has sheared, changed its structure or lost its order, as most atoms in its middle have left its crystal's sites, and the interface energy includes what that gained", "the calculated gap is 0.2 to 0.4 eV narrower than the measured one"]}, "run_times": ["structure search with the learned potential PET-MAD, 3 runs (68 to 126 atoms): 348 to 572 s each on 16 vCPUs (AMD EPYC).", "r²SCAN relaxation in our DFT code, 3 runs (68 to 126 atoms): 71 to 790 s each on 16 vCPUs (AMD EPYC).", "r²SCAN single point in our DFT code (68 atoms): 391 s on 16 vCPUs (AMD EPYC).", "r²SCAN single point in our DFT code, 2 runs (117 to 126 atoms): 167 to 250 s each on 16 vCPUs (AMD EPYC)."]}